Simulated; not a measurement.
{"formula": "BaMo3O10", "space_group": "P2_1/c", "property": "doping limits", "method": {"name": "r²SCAN supercells of the charged native defects, at one k-point, corrected for their size, and set against HSE06's band edges", "program": "VASP 6.6.1, with our DFT code for the band edges and the permittivity, and pydefect 0.10.1 for the correction", "known_error": "Where two crystals' limits differed by 0.75 eV or more, the one with the lower value had reached the higher measured carrier density in 26 of 26 p-type pairs, mostly against three oxides, and 36 of 47 n-type ones, and in wide gaps the limits can be too hopeful by 0.7 eV or more."}, "notes": ["The limits are from vacancies of Ba, Mo and O; interstitial Ba, Mo and O; the antisites O on Ba, O on Mo, Ba on O, Mo on O and Mo on Ba. Of the sites of O, only three were calculated. Net charges are in brackets, with any spin. With its electrons paired, each is taken at its usual charges, or, if it has none, at growing charges of both signs, up to one that is too great for it, and beyond 4 only as far as its ions' full charges lead. Unpaired electrons are tried where one of those states has a level for them. A listed state needn't be the defect's stable one anywhere in the gap, and at a high charge may include carriers that the host traps beside it. The supercell has 112 atoms, and its images lie 10.4 Å apart. There, at one mean-value k-point, away from Γ, VASP relaxed 115 defect structures with PBEsol, and then, with r²SCAN, each defect's best at each charge that it held. A relaxation stops, often at its first step in the second functional, once it is predicted to gain under 4 meV more in the first or 8 meV in the second, and that gain is counted. One that runs out of steps may have up to 50 meV left. The size correction (after Kumagai and Oba) uses a static permittivity of 10 to 39 by axis.", "A limit is the Fermi level at which the first of these native defects costs nothing, and says nothing of whether a dopant dissolves or is shallow.", "The remaining notes are on the crystal's structure and ground state.", "The gap in r²SCAN is typically 20 to 30% too narrow, by our tests."], "caution": "Some of these results are doubtful; see the notes after them.", "values": {"host_band_gap_eV": 3.76, "p_type_limit_above_valence_band_eV": null, "n_type_limit_below_conduction_band_eV": null, "growth_for_these_limits": "the best for each doping"}, "structure": {"cell": {"a": 7.064, "b": 7.571, "c": 15.137, "beta": 106.35}, "sites": [["Ba", "4e", 0.1779, 0.1278, 0.3165], ["Mo", "4e", 0.2818, 0.137, 0.6002], ["Mo", "4e", 0.3296, 0.6473, 0.6348], ["Mo", "4e", 0.3479, 0.6276, 0.4148], ["O", "4e", 0.1069, 0.1468, 0.6607], ["O", "4e", 0.111, 0.6113, 0.6617], ["O", "4e", 0.1466, 0.1297, 0.4877], ["O", "4e", 0.189, 0.6152, 0.3066], ["O", "4e", 0.1961, 0.6359, 0.4909], ["O", "4e", 0.3439, 0.6128, 0.1195], ["O", "4e", 0.3663, 0.1205, 0.1149], ["O", "4e", 0.4332, 0.6394, 0.9157], ["O", "4e", 0.4318, 0.1128, 0.929], ["O", "4e", 0.4954, 0.135, 0.7577]], "relaxed_in": "r²SCAN", "starting_structure": "a calculated one from the Alexandria database"}, "ground_state": {"method": "r²SCAN", "program": "our DFT code", "energy_above_hull_meV_per_atom": 6, "magnetic_order": "none"}, "notes_on_the_results": {"notes": ["Aligned by the mean electrostatic potential, HSE06's valence-band top lies 0.71 eV below r²SCAN's, and its conduction-band bottom 0.31 eV above r²SCAN's, whose gap is 2.75 eV with the supercell's settings. HSE06 can make a gap this wide too narrow, and both limits too hopeful. In our tests the limits were up to 0.7 eV too hopeful in main-group oxides and nitrides, and the gaps fell shortest in salts, while those of titanates and a tantalate were about right. The chemical potentials are bounded by the crystal's competing phases, calculated in our DFT code with r²SCAN at 0 K, and by O₂ at 1000 K and 1 bar, with free energies from CODATA and the NIST-JANAF tables. Any lower form of its own formula is ignored. These energies put the crystal 6 meV per atom above its competing phases of other formulas, which is within the functional's error, so it is taken as level with them, which narrows the chemical potentials' range or fixes them.", "p-type limit: not settled, since the atoms didn't settle around one form of Mo on O (8+), which might pin first. The structures that did settle put it at 1.95 eV or more, counted from the valence-band top into the gap. With the Fermi level at that value, the O vacancy (2+) costs nothing. This is with chemical potentials, counted from the elements at 0 K, of −7.19 eV for Ba, −4.98 eV for Mo and −1.10 eV for O, in equilibrium with O₂ gas at 1000 K and 1 bar, solid MoO₃ from the Materials Project and solid BaMoO₄ from the Materials Project.", "In that growth, with the Fermi level at the valence-band top, the formation energies, in the order in which the donors would pin it, are −3.90 eV for the O vacancy (2+), −9.47 eV for interstitial Mo (5+, spin 1/2), −7.45 eV for Mo on Ba (4+), −10.98 eV for interstitial Mo (6+), −4.92 eV for Mo on Ba (3+, spin 1/2), −12.83 eV for Mo on O (8+), −11.17 eV for Mo on O (7+, spin 1/2), −9.02 eV for Mo on O (6+), −6.28 eV for Mo on O (5+, spin 1/2), −4.53 eV for Ba on O (4+), −1.02 eV for the O vacancy (+, spin 1/2), −3.61 eV for Mo on O (4+, spin 1), −1.29 eV for interstitial Ba (2+), −1.80 eV for Ba on O (3+, spin 1/2), −1.05 eV for Mo on O (3+, spin 1/2), 1.08 eV for Ba on O (2+), 2.26 eV for O on Ba (2+), 2.59 eV for Mo on O (2+), 2.80 eV for O on Ba (+, spin 1/2), 6.27 eV for O on Mo (2+) and 7.52 eV for O on Mo (+, spin 1/2). For O on Mo (4+) and a lower form of Ba on O (4+) there is only a rough estimate from PBEsol, by which each would pin the Fermi level later. Around the O vacancy (2+), one O atom nearby moves 2.4 Å, into the empty site (so that the vacancy is then on that atom's site), and then has 1 Mo at 1.72 Å.", "n-type limit: not settled, since a calculation gave no energy for the Mo vacancy (6−), which might pin first. The structures that did settle put it at 0.41 eV or more, counted from the conduction-band bottom into the gap. With the Fermi level at that value, the Ba vacancy (2−) costs nothing. This is with chemical potentials, counted from the elements at 0 K, of −7.07 eV for Ba, −4.62 eV for Mo and −1.22 eV for O, in equilibrium with solid MoO₃ from the Materials Project, solid BaMoO₄ from the Materials Project and solid Mo₉O₂₆ from the Materials Project.", "In that growth, with the Fermi level at the conduction-band bottom, the formation energies, in the order in which the acceptors would pin it, are −0.82 eV for the Ba vacancy (2−), 0.60 eV for interstitial O (2−), 4.40 eV for O on Mo (4−), 2.33 eV for O on Ba (2−), 4.37 eV for O on Mo (3−, spin 1/2), 1.77 eV for the Ba vacancy (−, spin 1/2), 2.10 eV for interstitial O (−, spin 1/2), 5.45 eV for O on Mo (2−), 3.46 eV for O on Ba (−, spin 1/2) and 7.49 eV for O on Mo (−, spin 1/2). Where a defect costs more at a greater charge, by these energies it never takes that charge with the Fermi level in the gap. Around the Ba vacancy (2−), its 10 nearest O (at first 2.66 to 3.24 Å away) move by up to 0.2 Å outwards.", "O on Ba (4+) and O on Ba (3+) are left out, since each doesn't hold that charge here, and takes electrons from the valence band or from distant atoms. Mo on O (+), O on Ba (4−), O on Ba (3−), O on Mo (6−), O on Mo (5−), Ba on O (2−), Ba on O (−), Mo on O (2−) and Mo on O (−) are left out, since each doesn't hold that charge here, and gives electrons to the conduction band or to distant atoms. Whether a defect holds a charge was tested only in PBEsol or r²SCAN, so a state that is left out might be held with the Fermi level between r²SCAN's band edge and HSE06's. One of the runs for O on Ba (4−) gave no usable energy, so a cheaper form may have been missed. A hole or an electron in a wide orbital that is made of a band's own states is taken to move with that band's edge from r²SCAN to HSE06. The formation energies above include that change, which is 0.61 eV for Mo on O (2+)."]}, "run_times": {"this_property": ["Our DFT code, r²SCAN single point (56 atoms, 18 k-points): 12 s on 16 vCPUs (AMD EPYC).", "Our DFT code, HSE06 single point with band energies (56 atoms, 18 k-points, bands at 2 k-points): 11 min on 32 vCPUs (AMD EPYC).", "Our DFT code, r²SCAN single point with band energies (56 atoms, 24 k-points, bands at 4 k-points): 20 s on 16 vCPUs (AMD EPYC).", "Our DFT code, r²SCAN DFPT Γ-point phonons, permittivity and Born charges with their ground state (56 atoms, 24 k-points, further k-points of its own for the field's response): 6.3 min on 16 vCPUs (AMD EPYC).", "pydefect, finite-size charge corrections, 146 runs: 2 to 5 s each on 4 vCPUs, summing to 7.3 min.", "Its runs, timed or not, include those on the perfect crystal, and any on an element, but not those behind its hull of competing phases."]}}